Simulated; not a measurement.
{"formula": "Li2BaCaAs2", "space_group": "P-3m1", "property": "relaxed structure and formation energy", "method": {"name": "r²SCAN", "program": "dft", "known_error": "On compounds other than oxides and halides in our tests, it missed measured formation enthalpies by 0.06 eV per atom and volumes by 1.6% on average. Its competing phases and elements may have used any of our builds. Put on one zero, their energies agreed within 0.13 meV per atom in nine of ten, but about one magnetic run in fifty ended in another state."}, "notes": ["A learned potential took the relaxation's first steps, and DFT finished it. No distortion of lower symmetry was looked for, except any that an order of spins or orbitals brings, so the crystal may be unstable against one.", "The hull is built from a list of measured and predicted phases of these elements, in the same method. Most of those were relaxed by a learned potential and then loosely by DFT, which in a few left the potential's cell as it was.", "The formation energy is relative to bcc Li, bcc Ba, fcc Ca and black As (not its usual form).", "Our list of phases has no other structure of this formula, so none was compared."], "values": {"formation_energy_eV_per_atom": -1.205, "energy_above_hull_meV_per_atom": 4, "cohesive_energy_eV_per_atom": 3.37, "band_gap_eV": 0.99, "gap_is_direct": false, "least_direct_gap_eV": 1.31, "density_g_per_cm3": 4.0, "volume_Å3_per_atom": 23.62, "magnetic_order": "none", "dimensions_of_bonding": 3, "is_polar": false, "nearest_neighbours_Å": {"Li–As": 2.64, "Li–Ca": 2.98, "Ba–As": 3.45}, "neighbours": {"Li": "4 As (3 at 2.64 and 1 at 3.14 Å) and 3 Ca at 2.98 Å [LiAs₄, with angles of 97 and 119°]", "Ba": "6 As at 3.45 Å [BaAs₆ octahedron, angles 82 to 98°]", "Ca": "6 Li at 2.98 Å and 6 As at 3.14 Å [CaAs₆ octahedron]", "As": "4 Li (3 at 2.64 and 1 at 3.14 Å), 3 Ca at 3.14 Å and 3 Ba at 3.45 Å"}, "shortest_distances_of_other_pairs_Å": {"Li–Ba": 3.66, "Li–Li": 3.86, "Ba–Ca": 3.98}, "lowest_mixture_of_other_formulas": [{"formula": "LiBaAs", "space_group": "P6_3/mmc", "share_of_atoms": 0.5, "formation_energy_eV_per_atom": -1.184, "structure_is_by_analogy": true}, {"formula": "LiCaAs", "space_group": "Pnma", "share_of_atoms": 0.5, "formation_energy_eV_per_atom": -1.233, "structure_is_from": "the Materials Project"}], "energy_above_that_mixture_meV_per_atom": 4}, "structure": {"cell": {"a": 4.536, "c": 7.955}, "sites": [["Li", "2d", "1/3", "2/3", 0.3218], ["Ba", "1a", 0, 0, 0], ["Ca", "1b", 0, 0, 0.5], ["As", "2d", "1/3", "2/3", 0.7171]], "relaxed_in": "r²SCAN", "before_relaxation": {"source": "a calculated one from the Alexandria database", "space_group": "P-3m1", "cell": {"a": 4.567, "c": 7.97}, "sites": [["Li", "2d", "1/3", "2/3", 0.3236], ["Ba", "1a", 0, 0, 0], ["Ca", "1b", 0, 0, 0.5], ["As", "2d", "1/3", "2/3", 0.7168]]}}, "notes_on_the_results": {"notes": ["Through its 4 As, Li shares faces with 3 Ca, edges with 3 Li and 3 Ba, and corners with 6 Li (Li–As–Li 119°), 6 Ba and 3 Ca. Through its 6 As, Ba shares faces with 2 Ca, edges with 6 Li and 6 Ba, and corners with 12 Li and 12 Ca. Through its 6 As, Ca shares faces with 6 Li and 2 Ba, edges with 6 Ca, and corners with 6 Li and 12 Ba.", "No moments survive from a start with parallel spins.", "The band gap is indirect, from Γ to M. The least direct gap lies at Γ.", "At its size, the gap in r²SCAN is typically 20 to 40% too narrow, by our tests, and can be under half the real one."]}, "run_times": {"relaxation_and_ground_state": ["The learned potential PET-MAD, first guess at the structure, which DFT may not use (6 atoms): 10 s on 4 vCPUs (AMD EPYC).", "r²SCAN single point, 2 runs (6 atoms): 6 s (75 k-points, spin-polarised) and 8 s (320 k-points) on 4 vCPUs (Intel Xeon).", "r²SCAN relaxation (6 atoms, 75 k-points, 6 steps): 10 s on 4 vCPUs (Intel Xeon).", "r²SCAN single point with band energies, 2 runs (6 atoms, 196 k-points): 7 s (bands at 9 k-points) and 9 s (bands at 117 k-points) on 4 vCPUs (Intel Xeon).", "Together these used 3.3 vCPU-minutes."]}}